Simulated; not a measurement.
{"formula": "SrSnB2S6", "space_group": "R-3", "property": "infrared spectrum", "method": {"name": "r²SCAN, from the harmonic vibrations at Γ and the Born charges", "program": "dft", "known_error": "In our tests of r²SCAN on 200 measured infrared and Raman lines of 41 crystals, half of the frequencies were within 1.6% and nine in ten within 7%, soft ones worst, but no intensity was compared with a measurement."}, "notes": ["By symmetry, the optical modes are 4Ag + 4Eg, seen in Raman spectra alone; and 5Au + 5Eu, seen in infrared spectra alone.", "Only a few kinds of bond are examined in naming a mode's motion, so it may also stretch others.", "The lines are at their harmonic, transverse frequencies. Stability away from Γ wasn't calculated. Intensities are areas, averaged over directions and for a mole of the formula as it's written. A relative one has the largest as 100, and is null where symmetry forbids the line. Brackets give the direction of the field that is absorbed. Only the main shares of the kinetic energy are given.", "The values leave out spin–orbit coupling.", "The remaining notes are on the crystal's structure and ground state.", "The gap in r²SCAN is typically 20 to 30% too narrow, by our tests."], "structure": {"cell": {"a": 6.119, "c": 20.93}, "sites": [["Sr", "3a", 0, 0, 0], ["Sn", "3b", 0, 0, 0.5], ["B", "6c", 0, 0, 0.2339], ["S", "18f", 0.019, 0.3045, 0.2393]], "relaxed_in": "r²SCAN", "starting_structure": "a calculated one from the Open Quantum Materials Database"}, "values": {"infrared_active_lines": 10, "strongest_line_cm-1": 834, "its_intensity_km_per_mol": 3780, "total_intensity_km_per_mol": 5601, "highest_polar_longitudinal_frequency_cm-1": 873, "lines": [{"frequency_cm-1": 52, "symmetry": "Eu (⊥ c)", "relative_intensity": 3, "raman_active": false, "kinetic_energy": "S 61%, Sr 33%"}, {"frequency_cm-1": 71, "symmetry": "Au (∥ c)", "relative_intensity": 3, "raman_active": false, "kinetic_energy": "S 70%, Sr 23%"}, {"frequency_cm-1": 101, "symmetry": "Eg", "relative_intensity": null, "raman_active": true, "kinetic_energy": "S 96%", "motion": "shifts BS₃ groups"}, {"frequency_cm-1": 114, "symmetry": "Eu (⊥ c)", "relative_intensity": 2, "raman_active": false, "kinetic_energy": "Sr 37%, Sn 34%, S 29%"}, {"frequency_cm-1": 130, "symmetry": "Ag", "relative_intensity": null, "raman_active": true, "kinetic_energy": "S 99%", "motion": "turns BS₃ groups"}, {"frequency_cm-1": 163, "symmetry": "Au (∥ c)", "relative_intensity": 0, "raman_active": false, "kinetic_energy": "Sr 52%, Sn 39%"}, {"frequency_cm-1": 181, "symmetry": "Eg", "relative_intensity": null, "raman_active": true, "kinetic_energy": "S 90%"}, {"frequency_cm-1": 186, "symmetry": "Eu (⊥ c)", "relative_intensity": 27, "raman_active": false, "kinetic_energy": "S 56%, Sn 29%"}, {"frequency_cm-1": 230, "symmetry": "Au (∥ c)", "relative_intensity": 7, "raman_active": false, "kinetic_energy": "S 56%, Sn 24%, B 16%", "motion": "stretches Sn–S"}, {"frequency_cm-1": 242, "symmetry": "Ag", "relative_intensity": null, "raman_active": true, "kinetic_energy": "S 82%, B 18%", "motion": "shifts BS₃ groups"}, {"frequency_cm-1": 319, "symmetry": "Eg", "relative_intensity": null, "raman_active": true, "kinetic_energy": "S 97%", "motion": "bends BS₃ groups"}, {"frequency_cm-1": 334, "symmetry": "Eu (⊥ c)", "relative_intensity": 5, "raman_active": false, "kinetic_energy": "S 93%", "motion": "bends BS₃ groups"}, {"frequency_cm-1": 419, "symmetry": "Ag", "relative_intensity": null, "raman_active": true, "kinetic_energy": "B 58%, S 42%", "motion": "bends BS₃ groups"}, {"frequency_cm-1": 427, "symmetry": "Au (∥ c)", "relative_intensity": 0, "raman_active": false, "kinetic_energy": "B 53%, S 45%", "motion": "bends BS₃ groups"}, {"frequency_cm-1": 470, "symmetry": "Ag", "relative_intensity": null, "raman_active": true, "kinetic_energy": "S 77%, B 23%", "motion": "stretches B–S symmetrically"}, {"frequency_cm-1": 476, "symmetry": "Au (∥ c)", "relative_intensity": 0, "raman_active": false, "kinetic_energy": "S 75%, B 25%", "motion": "stretches B–S symmetrically"}, {"frequency_cm-1": 831, "symmetry": "Eg", "relative_intensity": null, "raman_active": true, "kinetic_energy": "B 84%, S 16%", "motion": "stretches B–S antisymmetrically"}, {"frequency_cm-1": 834, "symmetry": "Eu (⊥ c)", "relative_intensity": 100, "raman_active": false, "kinetic_energy": "B 84%, S 16%", "motion": "stretches B–S antisymmetrically"}]}, "ground_state": {"method": "r²SCAN", "program": "dft", "energy_above_hull_meV_per_atom": 85, "magnetic_order": "none"}, "notes_on_the_results": {"notes": ["The Born charges, as means over directions and each element's atoms, are 2.93 for Sr, 4.35 for Sn, 1.66 for B and −1.77 for S. A line's dipole needn't follow from the mean Born charges, since their principal values run from 2.97 to 5.04 for Sn, from −0.26 to 2.63 for B and from −2.81 to −0.70 for S."]}, "run_times": {"this_property": ["r²SCAN DFPT Γ-point phonons, permittivity and Born charges with their ground state (10 atoms, 81 k-points, further k-points of its own for the field's response): 24 s on 16 vCPUs (AMD EPYC).", "r²SCAN DFPT Γ-point phonons with their ground state (10 atoms, 245 k-points): 47 s on 16 vCPUs (Intel Xeon).", "Together these used 19 vCPU-minutes."]}}